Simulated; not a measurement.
{"formula": "CoNiAs", "space_group": "Pnma", "property": "optical response and colour of a metal", "method": {"name": "r²SCAN", "program": "dft", "known_error": "In our tests on 21 metals, its reflectance near 633 nm missed the measured one by 4 percentage points in the median, but by 19 to 28 in copper, TiN and AuAl₂, and in an earlier test by 38 in VN."}, "notes": ["The spectrum is that of independent particles, without local fields or spin–orbit coupling. The free electrons' damping isn't calculated, but taken as 0.1 eV. The transitions between bands are smeared by 0.1 eV, and their lifetimes, which would smooth peaks and dips, are left out.", "A reflectance is a flat surface's at normal incidence, and the colour is that of its mirror reflection in daylight. They and ε are means over polarisations. The film is free-standing and has that mean ε, and the sunlight is AM1.5G. The sphere is far smaller than the wavelength, and a value for a range is a mean over photon energy.", "The lowest plasmon is taken as the first energy at which ε₁ rises through zero with an ε₂ under 2, or under 5 if that zero is sharp. The strongest peak of energy loss can lie far higher. Over 8 eV ε₁ often grazes zero, so the plasmon can be many eV wide, and another zero could have counted. Its energy hasn't been tested against measurement.", "The remaining notes are on the crystal's structure and ground state.", "r²SCAN puts the magnetic metals Cr, Fe and Co too low in energy beside many of their compounds, so one that has been made can seem unstable, most of all where that element is among its competing phases."], "caution": "The crystal's structure or ground state is in some doubt; see the notes after the results.", "values": {"unscreened_plasma_energy_of_free_electrons_eV": 1.81, "least_unscreened_plasma_energy_over_polarisations_eV": 1.66, "polarisation_of_plasmon_and_onset": "along b", "lowest_plasmon_eV": 21.02, "interband_onset_eV": null, "reflectance_percent": {"450 nm": 46, "550 nm": 55, "633 nm": 55, "650 nm": 55}, "permittivity_at_633_nm": {"ε1": 3.8, "ε2": 25}, "interband_ε2": {"0.5 eV": 49, "0.75 eV": 44, "1 eV": 42, "1.25 eV": 32, "1.5 eV": 26, "2 eV": 25, "3 eV": 13, "5 eV": 8.3}, "colour_CIELAB": {"L*": 79, "a*": -2, "b*": 8, "C*": 8}, "sunlight_absorbed_by_an_opaque_piece_percent": 45, "daylight_through_a_10_nm_film_percent": 22, "width_of_hyperbolic_range_eV": 0.0, "absorption_of_a_small_sphere_in_water_um2_per_um3": {"400 to 700 nm": 15, "700 to 1350 nm": 4.5}, "mean_interband_ε2_from_800_to_2500_nm": 38}, "structure": {"cell": {"a": 6.065, "b": 3.495, "c": 6.784}, "sites": [["Co", "4c", 0.1361, 0.25, 0.067], ["Ni", "4c", 0.036, 0.25, 0.6601], ["As", "4c", 0.2592, 0.25, 0.3738]], "relaxed_in": "r²SCAN", "starting_structure": "a guess, made by putting other elements into another crystal's structure, and relaxing or resizing it with learned potentials"}, "ground_state": {"method": "r²SCAN", "program": "dft", "energy_above_hull_meV_per_atom": 86, "magnetic_order": "none"}, "notes_on_the_results": {"notes": ["The free electrons' plasma energy is 1.81 eV (1.8 along a, 1.9 along b and 1.7 along c). The plasmon is given for light polarised along b, where the crystal conducts best. That polarisation's ε₁ first rises through zero at 0.21 eV, but with an ε₂ of 95 that is too damped to count as a plasmon. The lowest zero that is sharp, or has little loss, is the plasmon at 21.02 eV.", "For light polarised along b, the ε₂ of the transitions between bands is already over 1 at 0.3 eV, the lowest energy that is looked at, so no onset is given. A clear window, in which it stays under 1 just above the plasmon, is looked for only where the plasmon lies under 5 eV.", "At 633 nm, by axis, ε is 8.8 + 25i along a, 5.0 + 21i along b and −2.3 + 29i along c. Depending on the polarisation, it reflects 53% along a, 51% along b and 61% along c, a contrast of 10 points.", "The absorption of a small sphere of it in water has no strong, clear peak between 0.5 and 5 eV, but rises to 50 μm² per μm³ by 5 eV. The sphere's plasmon needs ε₁ near −3.5 and a small ε₂.", "From 1.90 eV to 2.84 eV, ε₁ is negative for one polarisation and positive for another, and that is the widest of several such stretches. But to count as hyperbolic it has to be larger in size than ε₂ in both, and no such range is 0.05 eV wide. Within that stretch it comes nearest at 2.07 eV, where ε is 5.2 + 25i along a, 3.1 + 21i along b and −5.6 + 26i along c.", "The remaining notes are on the crystal's structure and ground state.", "Another structure of this formula, one from OQMD in space group P4/nmm, lies 14 meV per atom below the crystal."]}, "run_times": {"this_property": ["r²SCAN single point with independent-particle optics (12 atoms, 450 k-points, 225-point k-mesh for the optics, 189 bands, k·p interpolation between the k-points): 5.2 min on 4 vCPUs (Intel Xeon)."]}}